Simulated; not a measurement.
{"material": "amorphous SiO₂/largely crystalline HfO₂ with an oxide layer of 75% Ge and 25% Po", "family": "dipole layers between amorphous silica and largely crystalline hafnia", "design": {"dopant": "Po", "codopant": "Ge", "share": 75}, "added_cations_1e14_per_cm2": {"Ge": 5.44, "Po": 1.81}, "method": "Learned potentials made this structure. NEP89 quenched the two films, and PET-MAD relaxed them, and then, with every mass set to 25 u, melted the middle of the stack at 5000 K, held it at 3200 K for 4.5 ps, cooled it to 1400 K in 9 ps and then to 100 K, and relaxed it. r²SCAN at 500 eV (PAW, Γ point, dipole correction) then relaxed it for up to 12 steps, towards 0.12 eV/Å. Atoms tagged 0 stayed where the potentials put them, and those tagged 2 moved as one body. The undoped stacks' and crystalline oxides' values were calculated beforehand in the DFT code, with the same PAW files. A threshold shift is the vacuum step of a blank, which is the same stack with a layer of HfO₂, less this stack's.", "check_against_measurements": "This method missed its check: for six elements, differences between mean shifts were 0.32 V off, where 0.25 was allowed and predicting no change gives 0.44. That supports a large change's direction, and not its size. The other quantities are unchecked. No measured shift was compared for Ge. No measured shift was compared for Po.", "limits": "There is no silicon channel, gate metal or fixed charge, and the layer was put at the interface by hand. The potentials have no explicit long-range electrostatics. PET-MAD's energies favour large dipoles more than r²SCAN's do, so it probably exaggerates differences between layers. The slab's free faces can set its gap. The melt's height is fixed by an assumed volume for each oxide, which the added thickness mostly repeats.", "note": "This is one small glass. Its step scatters from glass to glass by 0.6 to 1.2 V, depending on the layer, so only the mean of many is a prediction. A state's shares are as the DFT code divides it among the atoms, and another division would give other shares.", "zero_of_the_shifts": "The blank only adds HfO₂ to HfO₂, which should shift nothing, yet its vacuum step lies 0.26 ± 0.05 V from that of the stack with no layer, for an unknown cause. So the zero of these shifts is unsure by about that much, and those from the blank were mostly more negative than the measured ones.", "threshold_shift_of_all_cells_V": {"mean": -0.609, "standard_error": 0.074, "cells": 126, "mean_from_the_stack_with_no_layer": -0.348}, "r2SCAN": {"vacuum_step_hafnia_less_silica_eV": -1.73, "slab_gap_eV": 3.772, "highest_filled_state_shares": {"O": 0.94, "Si": 0.0, "Hf": 0.06, "Ge": 0.0, "Po": 0.0}, "lowest_empty_state_shares": {"O": 0.48, "Si": 0.0, "Hf": 0.08, "Ge": 0.02, "Po": 0.42}, "threshold_shift_V": -0.095, "largest_force_left_eV_per_angstrom": 0.114, "dopants": {"Ge": {"effective_coordination_number": 4.12, "oxygen_bond_angstrom": 1.769, "share_of_its_oxygens_on_Si": 0.25, "share_of_its_oxygens_on_Hf": 0.71}, "Po": {"effective_coordination_number": 3.3, "oxygen_bond_angstrom": 2.041, "share_of_its_oxygens_on_Si": 0.17, "share_of_its_oxygens_on_Hf": 0.83}}, "Si_O_Si_bridges": 44, "oxygens_on_one_Si": 8, "O_O_bonds": 0}, "structure_from_the_learned_potentials": {"cell_angstrom": [10.5, 10.5, 29.0], "elements": "O Si O O O O O O Si Si O O O Si O O O Si O O Si O O O Si Si O Si Si Si Si O O O O O O Si Si O Si O Si O O O O O Si Si O O O Si O O O Si O O Si O Si O O Si Si O O O O O Hf O O O Hf O O O O O O O O O Hf O Hf O O O O O O O Hf O O O O O Hf O Hf O O O Hf O Hf Hf Hf O O O Hf O Hf Hf O O O Hf Hf O Hf O Hf O O Hf O O O Hf O Hf Hf Hf O Hf O O O O Ge O O Ge Ge O O Ge O Po O O O Po O Ge O O O O O Ge", "tags": "110000110001111101010001101100011000100010010101110001001001010101101000212111222211222212122122111221111212222212121111211221222122111112122111111111111111111111111111", "positions_angstrom": [[9.262, 4.31, 11.769], [0.802, 1.139, 9.245], [7.84, 9.416, 5.599], [8.157, 5.403, 7.388], [1.144, 0.239, 5.846], [3.814, 4.537, 5.586], [7.15, 8.894, 10.274], [6.718, 0.848, 9.655], [5.002, 1.686, 6.121], [2.759, 5.348, 6.549], [5.724, 2.92, 5.375], [3.275, 2.277, 12.513], [4.52, 9.719, 9.842], [1.783, 2.164, 13.212], [4.777, 5.719, 16.413], [1.088, 0.673, 12.895], [7.448, 3.324, 8.897], [9.593, 5.742, 11.028], [1.737, 1.59, 7.968], [1.908, 8.547, 16.191], [8.158, 5.497, 5.76], [0.932, 2.723, 5.648], [3.029, 6.828, 5.967], [9.334, 5.278, 9.515], [1.907, 7.024, 11.763], [9.995, 9.21, 8.651], [9.813, 8.56, 10.08], [10.114, 2.903, 11.628], [6.322, 9.556, 6.165], [4.019, 7.942, 6.583], [8.679, 4.283, 8.438], [5.135, 5.62, 9.978], [0.636, 6.204, 11.173], [1.177, 5.092, 6.448], [6.14, 9.698, 7.783], [0.122, 8.522, 5.603], [0.985, 3.288, 12.35], [4.744, 5.787, 8.445], [5.435, 4.437, 5.83], [9.903, 0.354, 8.701], [4.736, 5.653, 11.564], [5.652, 0.36, 5.504], [0.051, 3.935, 6.225], [5.703, 1.529, 12.481], [9.838, 3.474, 7.62], [5.018, 2.687, 10.2], [8.956, 8.503, 7.639], [1.919, 0.255, 10.114], [3.094, 9.74, 10.701], [6.162, 2.261, 9.082], [4.578, 7.365, 8.019], [5.369, 8.294, 5.751], [9.338, 4.465, 5.272], [8.537, 8.526, 11.085], [8.583, 6.984, 5.36], [2.973, 9.179, 6.492], [0.092, 2.31, 10.165], [1.333, 9.26, 6.449], [5.412, 1.902, 7.666], [1.485, 2.553, 14.738], [9.041, 8.372, 6.017], [9.191, 1.827, 12.46], [1.845, 1.586, 6.348], [10.124, 5.067, 14.9], [5.596, 4.886, 7.392], [4.72, 2.662, 11.834], [6.11, 9.857, 9.406], [3.397, 1.702, 5.938], [2.364, 8.277, 10.827], [3.217, 5.222, 8.131], [0.969, 8.95, 8.006], [6.674, 5.241, 5.131], [6.526, 7.786, 23.443], [0.154, 4.983, 17.691], [10.482, 6.048, 23.816], [9.582, 6.187, 20.147], [0.695, 3.625, 16.32], [9.519, 2.585, 20.208], [2.424, 9.544, 23.863], [5.229, 9.535, 23.812], [2.742, 4.289, 22.039], [0.023, 4.3, 21.853], [9.64, 10.365, 14.77], [4.434, 0.376, 14.784], [2.425, 6.038, 23.857], [7.998, 0.79, 22.052], [6.524, 0.787, 23.439], [7.67, 9.54, 23.869], [0.032, 4.229, 19.508], [0.029, 0.791, 21.856], [4.229, 6.126, 20.294], [10.474, 2.551, 23.807], [2.748, 0.789, 22.048], [3.402, 0.476, 17.516], [5.279, 7.781, 21.854], [8.001, 7.794, 22.058], [2.075, 9.516, 18.165], [5.495, 8.58, 16.524], [5.71, 2.989, 16.217], [5.272, 4.286, 21.846], [2.418, 2.543, 23.858], [3.819, 9.676, 20.198], [3.611, 7.358, 16.157], [9.469, 9.395, 20.18], [2.675, 2.331, 18.687], [0.031, 7.805, 21.863], [2.782, 3.427, 16.821], [7.995, 4.295, 22.046], [3.863, 6.038, 22.329], [7.666, 2.54, 23.858], [9.113, 6.044, 22.342], [1.275, 4.292, 23.436], [8.925, 10.182, 16.599], [5.278, 0.782, 21.851], [2.05, 5.979, 15.652], [5.228, 6.031, 23.808], [4.962, 7.945, 19.653], [5.742, 6.73, 12.194], [6.915, 7.075, 16.803], [7.29, 2.384, 17.528], [5.223, 2.539, 23.805], [3.628, 8.043, 18.123], [4.186, 7.687, 14.309], [1.28, 7.794, 23.446], [1.275, 0.793, 23.441], [8.945, 2.949, 16.083], [3.864, 9.539, 22.335], [7.67, 6.037, 23.867], [9.108, 2.544, 22.333], [0.148, 10.066, 17.701], [10.48, 9.552, 23.827], [3.859, 2.54, 22.328], [7.188, 3.668, 19.021], [6.972, 6.904, 14.72], [8.615, 1.01, 18.176], [5.201, 0.096, 16.553], [1.69, 0.63, 19.453], [6.52, 4.288, 23.434], [10.202, 0.808, 19.452], [9.117, 9.544, 22.347], [2.749, 7.792, 22.051], [5.71, 4.778, 19.74], [1.249, 7.946, 19.207], [6.306, 6.567, 18.781], [8.995, 9.526, 12.276], [8.594, 6.938, 11.551], [5.145, 0.494, 19.923], [1.873, 3.771, 19.748], [1.41, 7.566, 13.241], [9.864, 0.316, 13.114], [10.293, 7.809, 20.04], [3.172, 6.009, 11.808], [5.77, 1.206, 18.352], [5.795, 7.664, 13.662], [3.594, 10.09, 12.199], [0.592, 7.218, 15.085], [4.451, 3.923, 18.548], [4.096, 2.005, 20.18], [7.678, 5.215, 16.621], [8.191, 4.436, 14.863], [8.421, 8.303, 16.926], [4.443, 4.047, 16.779], [7.117, 0.591, 16.183], [0.57, 2.419, 17.967], [5.038, 4.204, 12.248], [6.223, 9.554, 19.717], [6.207, 9.314, 13.202], [4.968, 0.074, 13.168]]}, "structure_after_r2SCAN": {"cell_angstrom": [10.5, 10.5, 29.0], "elements": "O Si O O O O O O Si Si O O O Si O O O Si O O Si O O O Si Si O Si Si Si Si O O O O O O Si Si O Si O Si O O O O O Si Si O O O Si O O O Si O O Si O Si O O Si Si O O O O O Hf O O O Hf O O O O O O O O O Hf O Hf O O O O O O O Hf O O O O O Hf O Hf O O O Hf O Hf Hf Hf O O O Hf O Hf Hf O O O Hf Hf O Hf O Hf O O Hf O O O Hf O Hf Hf Hf O Hf O O O O Ge O O Ge Ge O O Ge O Po O O O Po O Ge O O O O O Ge", "tags": "110000110001111101010001101100011000100010010101110001001001010101101000212111222211222212122122111221111212222212121111211221222122111112122111111111111111111111111111", "positions_angstrom": [[9.355, 4.341, 11.796], [0.826, 1.12, 9.245], [7.84, 9.416, 5.599], [8.157, 5.403, 7.388], [1.144, 0.239, 5.846], [3.814, 4.537, 5.586], [7.221, 8.901, 10.227], [6.733, 0.855, 9.644], [5.002, 1.686, 6.121], [2.759, 5.348, 6.549], [5.724, 2.92, 5.375], [3.387, 2.306, 12.358], [4.566, 9.707, 9.849], [1.934, 2.173, 13.08], [5.238, 5.796, 16.19], [1.216, 0.717, 12.723], [7.448, 3.324, 8.897], [9.655, 5.771, 11.021], [1.737, 1.59, 7.968], [2.244, 8.5, 16.103], [8.158, 5.497, 5.76], [0.932, 2.723, 5.648], [3.029, 6.828, 5.967], [9.334, 5.265, 9.531], [1.973, 7.02, 11.782], [9.995, 9.21, 8.651], [9.873, 8.532, 10.067], [10.205, 2.933, 11.628], [6.322, 9.556, 6.165], [4.019, 7.942, 6.583], [8.679, 4.283, 8.438], [5.168, 5.616, 9.958], [0.702, 6.222, 11.148], [1.177, 5.092, 6.448], [6.14, 9.698, 7.783], [0.122, 8.522, 5.603], [1.09, 3.332, 12.315], [4.744, 5.787, 8.445], [5.435, 4.437, 5.83], [9.903, 0.354, 8.701], [4.809, 5.682, 11.542], [5.652, 0.36, 5.504], [0.051, 3.935, 6.225], [5.838, 1.598, 12.365], [9.838, 3.474, 7.62], [5.048, 2.748, 10.13], [8.956, 8.503, 7.639], [1.962, 0.238, 10.089], [3.147, 9.754, 10.712], [6.184, 2.262, 9.052], [4.578, 7.365, 8.019], [5.369, 8.294, 5.751], [9.338, 4.465, 5.272], [8.593, 8.544, 11.062], [8.583, 6.984, 5.36], [2.973, 9.179, 6.492], [0.131, 2.293, 10.178], [1.333, 9.26, 6.449], [5.412, 1.902, 7.666], [1.772, 2.513, 14.632], [9.041, 8.372, 6.017], [9.314, 1.888, 12.54], [1.845, 1.586, 6.348], [10.54, 5.02, 14.695], [5.596, 4.886, 7.392], [4.834, 2.721, 11.753], [6.146, 9.857, 9.398], [3.397, 1.702, 5.938], [2.422, 8.297, 10.881], [3.217, 5.222, 8.131], [0.969, 8.95, 8.006], [6.674, 5.241, 5.131], [7.054, 7.904, 23.247], [0.592, 5.141, 17.49], [11.011, 6.166, 23.621], [10.074, 6.297, 19.958], [1.267, 3.778, 16.146], [10.038, 2.719, 20.012], [2.953, 9.662, 23.668], [5.758, 9.653, 23.617], [3.271, 4.406, 21.844], [0.552, 4.417, 21.657], [9.988, 10.284, 14.657], [4.783, 0.459, 14.691], [2.953, 6.156, 23.662], [8.527, 0.907, 21.856], [7.053, 0.905, 23.244], [8.199, 9.658, 23.674], [0.558, 4.357, 19.31], [0.558, 0.908, 21.66], [4.732, 6.231, 20.096], [11.003, 2.669, 23.611], [3.277, 0.907, 21.853], [3.861, 0.533, 17.343], [5.808, 7.898, 21.659], [8.53, 7.911, 21.863], [2.52, 9.61, 17.992], [5.876, 8.618, 16.346], [6.322, 3.162, 15.974], [5.8, 4.403, 21.651], [2.947, 2.661, 23.663], [4.32, 9.791, 20.008], [3.968, 7.375, 16.052], [9.964, 9.508, 19.992], [3.19, 2.419, 18.492], [0.56, 7.923, 21.668], [3.34, 3.445, 16.567], [8.524, 4.413, 21.851], [4.391, 6.156, 22.134], [8.194, 2.658, 23.662], [9.642, 6.161, 22.147], [1.803, 4.41, 23.24], [9.346, 10.226, 16.503], [5.806, 0.9, 21.656], [2.431, 5.895, 15.582], [5.756, 6.149, 23.613], [5.456, 8.041, 19.453], [5.832, 6.779, 12.09], [7.341, 7.149, 16.558], [7.76, 2.44, 17.401], [5.752, 2.656, 23.61], [4.073, 8.128, 17.971], [4.424, 7.809, 14.211], [1.809, 7.911, 23.251], [1.804, 0.91, 23.245], [9.344, 2.947, 15.965], [4.393, 9.657, 22.139], [8.199, 6.154, 23.672], [9.637, 2.662, 22.137], [0.61, 10.187, 17.542], [11.009, 9.669, 23.632], [4.388, 2.657, 22.133], [7.685, 3.781, 18.84], [7.272, 7.051, 14.498], [9.058, 1.081, 18.07], [5.644, 0.114, 16.395], [2.179, 0.75, 19.273], [7.049, 4.406, 23.239], [10.696, 0.934, 19.285], [9.646, 9.662, 22.151], [3.278, 7.909, 21.856], [6.197, 4.877, 19.537], [1.732, 8.038, 19.04], [6.762, 6.655, 18.556], [9.072, 9.603, 12.193], [8.661, 6.965, 11.559], [5.636, 0.596, 19.738], [2.406, 3.902, 19.513], [1.491, 7.508, 13.279], [10.02, 0.324, 13.026], [10.77, 7.92, 19.858], [3.247, 6.012, 11.816], [6.184, 1.327, 18.155], [6.015, 7.745, 13.518], [3.688, 10.145, 12.194], [0.885, 7.105, 15.17], [4.971, 4.01, 18.309], [4.602, 2.135, 20.0], [8.219, 5.365, 16.369], [8.62, 4.351, 14.729], [8.88, 8.334, 16.756], [4.982, 4.114, 16.544], [7.55, 0.613, 16.059], [1.086, 2.564, 17.775], [5.149, 4.244, 12.227], [6.716, 9.663, 19.478], [6.383, 9.38, 12.983], [5.141, 0.127, 13.038]]}, "run_times": ["melt and quench of 2 cells with the learned potential PET-MAD, 64 runs (168 atoms): 3,401 to 5,595 s each on 4 vCPUs (AMD EPYC, Intel Xeon).", "r²SCAN relaxation, 128 runs (168 atoms): 415 to 2,333 s each on 16 vCPUs (AMD EPYC, Intel Xeon).", "HSE06 single point, 4 runs (168 atoms): 967 to 1,011 s each on 16 vCPUs (AMD EPYC)."]}